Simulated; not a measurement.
{"material": "amorphous Ba₃₇Hf₃₄Ta₂₉ oxide", "family": "optical oxide films and glasses", "design": {"base": "Hf", "second": "Ba", "second_percent": 37, "third": "Ta", "third_percent": 29, "fourth": null, "fourth_percent": 0}, "nominal_atomic_percent": {"Ba": 13.33, "Hf": 12.25, "O": 63.96, "Ta": 10.45}, "method": "One cell of this glass, which learned potentials quenched from the melt and DFT then relaxed. One cell's values scatter about the glass's. Springs kept the hot anions from pairing. So fast a quench leaves more disorder than a real glass has, and the composition may really crystallise or unmix. VASP then calculated the cells in r²SCAN+rVV10 at one k-point, without spin. A cell counts as relaxed if no force is over 0.15 eV/Å. A learned potential proposes how the ions follow a strain or a field, and directions in which it slides are pinned. That can leave one cell's modulus a fifth too high. The moduli are Voigt's averages, an upper bound. Neighbours are counted within 1.32 times the cation's usual distance to its three nearest anions, and their means are over the cations. The mean bond length averages each kind of bond's median. The formation energy is from the elements' crystals and molecules, whose runs had their own cutoff and k-meshes, with no correction. The electrons' responses are plain r²SCAN's. The spectrum is of independent electrons on a finer mesh, with the empty bands raised by HSE06's shift. Tauc's line is fitted where α is 30,000 to 200,000 per cm, and no gap is given where it ends well below the cells' lowest transitions. The index is at 633 nm, from ε∞ in a finite field, with that spectrum's dispersion.", "check_against_measurements": {"summary": "Against measurements on dense films and bulk glasses of oxides and oxynitrides, this method's mean error, and its root-mean-square error in a change, were: density 1% low and 5% (45 cases); Young's modulus 18% low and 21% (29 cases); index 1% high and 3% (34 cases); dielectric constant κ 3% low and 37% (76 cases); Tauc gap 13% low and 23% (31 cases, and 1 with no value). Over amorphous materials of all sorts, they were 1% high and 2% for 50 bond lengths, and 1% high and 13% for 53 coordination numbers. No formation energy or thermal conductivity was compared.", "properties": {"density": {"bar": "met", "least_change_taken_as_resolved": "12%"}, "Young's modulus": {"bar": "missed, with an error in a change of 21% (23% among films), against a bar of 11% and 64% for predicting no change", "least_change_taken_as_resolved": "26%"}, "refractive index": {"bar": "missed, with an error in a change of 4.1% among films, against a bar of 3.5% and 19% for predicting no change", "least_change_taken_as_resolved": "7%"}, "dielectric constant κ": {"bar": "missed, with an error in a change of 37% (45% among films), against a bar of 15% and 90% for predicting no change", "least_change_taken_as_resolved": "57%"}, "Tauc gap": {"bar": "missed, with an error in a change of 23%, against a bar of 9% and 39% for predicting no change", "least_change_taken_as_resolved": "26%"}, "mean bond length": {"bar": "missed, with an error in a change of 2.7% among films, against a bar of 2% and 22% for predicting no change", "least_change_taken_as_resolved": "4%"}, "mean coordination number": {"bar": "missed, with an error in a change of 13% (15% among films), against a bar of 10% and 69% for predicting no change", "least_change_taken_as_resolved": "17%"}}}, "atoms_in_the_cell": {"Ba": 13, "Hf": 12, "O": 62, "Ta": 10}, "density_g_per_cm3": 7.197, "youngs_modulus_gpa": 67.935, "mean_coordination": 6.486, "mean_bond_length_angstrom": 2.361, "formation_energy_ev_per_atom": -3.404, "bulk_modulus_gpa": 67.519, "shear_modulus_gpa": 25.495, "failures": [], "structure_from_the_learned_potential": {"cubic_cell_side_angstrom": 11.612, "positions_angstrom": {"Ba": [[4.111, 11.157, 5.887], [9.371, 5.293, 0.03], [5.832, 3.461, 0.606], [1.092, 7.927, 9.01], [7.423, 6.17, 7.72], [1.729, 3.293, 11.302], [3.137, 7.625, 4.356], [11.238, 0.142, 7.829], [2.099, 3.466, 6.685], [8.274, 0.587, 5.294], [6.964, 10.641, 8.743], [6.529, 10.833, 1.614], [11.044, 1.875, 2.928]], "Hf": [[4.04, 5.593, 8.918], [0.601, 11.351, 11.347], [6.438, 7.536, 10.544], [0.503, 7.902, 1.009], [9.436, 9.055, 10.849], [3.593, 9.679, 11.065], [7.906, 4.737, 3.731], [3.158, 0.271, 1.798], [11.072, 5.44, 3.592], [5.314, 2.386, 8.154], [6.78, 7.182, 2.033], [8.418, 2.613, 8.671]], "O": [[9.525, 5.521, 5.011], [1.014, 1.023, 9.863], [9.318, 2.857, 10.536], [9.428, 11.075, 3.104], [0.701, 4.18, 2.365], [10.919, 7.098, 2.511], [10.585, 0.735, 0.513], [7.827, 7.996, 0.509], [9.206, 10.385, 7.04], [8.038, 8.406, 9.504], [5.243, 6.906, 0.697], [7.7, 1.545, 0.86], [6.96, 4.519, 5.786], [1.777, 9.514, 5.78], [2.165, 0.787, 7.386], [4.676, 1.379, 1.778], [3.891, 4.921, 4.706], [5.521, 9.516, 10.677], [6.588, 2.991, 9.539], [3.975, 10.14, 1.378], [11.506, 0.181, 5.016], [3.454, 2.472, 9.252], [2.295, 5.77, 8.166], [3.26, 7.666, 10.664], [9.796, 2.071, 7.017], [6.93, 6.547, 4.034], [3.438, 4.74, 1.764], [4.743, 2.232, 6.011], [5.498, 8.434, 3.072], [7.065, 1.684, 7.386], [4.741, 0.403, 8.407], [0.488, 9.495, 2.841], [6.166, 3.49, 3.57], [10.832, 7.533, 11.017], [1.428, 9.506, 0.085], [10.515, 7.777, 7.605], [7.37, 5.286, 1.822], [6.543, 10.437, 4.711], [2.46, 7.5, 1.851], [9.675, 4.404, 2.631], [2.743, 10.214, 9.174], [1.344, 1.002, 1.276], [9.196, 4.366, 7.808], [8.813, 0.739, 9.301], [10.887, 10.297, 10.109], [11.466, 3.742, 5.36], [2.544, 11.294, 3.734], [3.053, 0.133, 11.168], [7.22, 5.765, 10.387], [3.763, 4.934, 10.787], [8.215, 8.583, 3.106], [1.344, 6.093, 0.108], [10.647, 9.036, 4.811], [7.928, 8.077, 6.041], [8.782, 2.971, 4.64], [4.834, 4.341, 7.543], [5.278, 7.109, 8.88], [5.085, 8.412, 5.863], [2.402, 2.678, 3.992], [1.416, 5.67, 4.327], [10.359, 9.341, 1.093], [8.308, 10.767, 11.271]], "Ta": [[3.23, 6.397, 0.495], [6.484, 8.565, 4.713], [9.929, 9.352, 2.924], [2.374, 4.338, 3.305], [9.629, 8.741, 6.377], [5.347, 3.822, 5.196], [0.993, 10.454, 4.411], [2.887, 0.559, 9.096], [8.962, 1.014, 11.26], [9.762, 3.738, 6.053]]}}, "structure_relaxed_by_dft": {"cubic_cell_side_angstrom": 11.579, "positions_angstrom": {"Ba": [[4.086, 11.104, 5.911], [9.318, 5.286, 0.017], [5.798, 3.459, 0.611], [1.074, 7.878, 9.013], [7.399, 6.156, 7.698], [1.681, 3.314, 11.276], [3.093, 7.631, 4.359], [11.218, 0.12, 7.814], [2.071, 3.424, 6.652], [8.307, 0.562, 5.284], [6.958, 10.611, 8.701], [6.51, 10.822, 1.642], [11.023, 1.885, 2.929]], "Hf": [[4.045, 5.566, 8.871], [0.583, 11.309, 11.326], [6.39, 7.528, 10.51], [0.502, 7.87, 1.011], [9.388, 9.017, 10.818], [3.582, 9.668, 11.028], [7.874, 4.705, 3.71], [3.148, 0.271, 1.809], [11.044, 5.423, 3.595], [5.315, 2.371, 8.138], [6.769, 7.165, 2.03], [8.418, 2.606, 8.647]], "O": [[9.487, 5.537, 4.992], [1.006, 1.047, 9.864], [9.353, 2.845, 10.495], [9.399, 11.038, 3.078], [0.71, 4.197, 2.335], [10.875, 7.1, 2.52], [10.542, 0.706, 0.536], [7.818, 7.971, 0.488], [9.202, 10.309, 7.049], [8.002, 8.368, 9.46], [5.225, 6.888, 0.699], [7.669, 1.564, 0.846], [6.998, 4.506, 5.766], [1.746, 9.506, 5.809], [2.152, 0.801, 7.375], [4.688, 1.356, 1.808], [3.891, 4.923, 4.685], [5.514, 9.5, 10.642], [6.589, 2.927, 9.545], [3.961, 10.103, 1.379], [11.458, 0.218, 5.011], [3.439, 2.508, 9.2], [2.304, 5.734, 8.107], [3.286, 7.656, 10.623], [9.805, 2.084, 7.001], [6.901, 6.522, 4.024], [3.435, 4.714, 1.731], [4.706, 2.223, 6.011], [5.462, 8.398, 3.063], [7.064, 1.709, 7.333], [4.734, 0.403, 8.414], [0.5, 9.48, 2.826], [6.143, 3.465, 3.577], [10.772, 7.499, 10.986], [1.434, 9.467, 0.087], [10.492, 7.675, 7.583], [7.351, 5.272, 1.807], [6.532, 10.403, 4.709], [2.431, 7.433, 1.862], [9.656, 4.385, 2.618], [2.697, 10.207, 9.159], [1.333, 1.002, 1.275], [9.174, 4.374, 7.803], [8.799, 0.727, 9.262], [10.855, 10.261, 10.069], [11.419, 3.772, 5.302], [2.544, 11.242, 3.748], [3.073, 0.162, 11.147], [7.155, 5.733, 10.336], [3.751, 4.918, 10.741], [8.185, 8.548, 3.085], [1.338, 6.104, 0.044], [10.626, 9.041, 4.8], [7.894, 8.05, 6.023], [8.771, 2.943, 4.614], [4.891, 4.345, 7.489], [5.255, 7.107, 8.828], [5.046, 8.382, 5.857], [2.375, 2.672, 3.97], [1.41, 5.68, 4.308], [10.354, 9.325, 1.072], [8.269, 10.736, 11.229]], "Ta": [[3.234, 6.375, 0.479], [6.453, 8.525, 4.704], [9.911, 9.308, 2.903], [2.385, 4.344, 3.292], [9.615, 8.667, 6.365], [5.343, 3.82, 5.224], [0.965, 10.432, 4.42], [2.872, 0.586, 9.095], [8.936, 1.009, 11.224], [9.717, 3.754, 6.031]]}}, "run_times": ["melt and quench on the learned potential PET-MAD-S 1.6 (with VASP's single points, to correct its pressure), 6 runs (97 atoms): 7,384 to 16,436 s each on 4 vCPUs (AMD EPYC).", "r²SCAN+rVV10 relaxation in VASP, 6 runs (97 atoms): 435 to 2,856 s each on 16 vCPUs (AMD EPYC, Intel Xeon).", "r²SCAN response to a field in VASP, 4 runs (97 atoms): 1,178 to 4,801 s each on 16 vCPUs (AMD EPYC, Intel Xeon).", "r²SCAN+rVV10 force constants in VASP, 4 runs (97 atoms): 535 to 1,069 s each on 16 vCPUs (AMD EPYC, Intel Xeon).", "r²SCAN+rVV10 elastic constants in VASP, 4 runs (97 atoms): 1,500 to 1,986 s each on 16 vCPUs (AMD EPYC).", "HSE06 levels in VASP, 4 runs (97 atoms): 283 to 485 s each on 16 vCPUs (AMD EPYC, Intel Xeon).", "r²SCAN optical spectrum in VASP, 4 runs (97 atoms): 636 to 1,578 s each on 16 vCPUs (AMD EPYC, Intel Xeon).", "r²SCAN+rVV10 elastic constants in VASP, with no result, 2 runs: 1,707 to 1,745 s each on 16 vCPUs (AMD EPYC)."]}